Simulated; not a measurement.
{"formula": "FeP4O12", "space_group": "C2/c", "property": "Bader charges", "method": {"name": "r²SCAN+U (U = 2.5 eV on Fe), with Bader's analysis of the density", "program": "our DFT code", "known_error": "In our tests on over 100 crystals, our DFT code's and VASP's mean charges of an element differed by 0.01 e in the median, and by about 0.3 e at most, in perchlorates, where our DFT code's match a calculation with all the electrons."}, "notes": ["Sites are numbered by element in the order of the structure's list, and are given only where an element's atoms differ by 0.05 e or more.", "A Bader charge is not an oxidation state: in a salt it's usually smaller, and in an alloy it also counts how the atoms share the space.", "Our own script averages the atoms' charges, and gives any maximum of the density on a bond between two like atoms of a non-metal or metalloid to those atoms.", "The remaining notes are on the crystal's structure and ground state.", "In our tests on oxides, the gap in r²SCAN with a U missed measured ones by 0.5 eV on average, and was about as often too wide as too narrow.", "r²SCAN+U can choose the wrong magnetic order, or give one to a crystal that really has none."], "values": {"mean_charges_e": {"Fe": 2.13, "P": 3.88, "O": -1.47}, "charges_of_unlike_sites_e": {"O1": -1.3, "O2": -1.34, "O3": -1.5, "O4": -1.59, "O5": -1.6, "O6": -1.49}, "mean_basin_volumes_Å3": {"Fe": 7.5, "P": 2.9, "O": 16.3}}, "structure": {"cell": {"a": 8.321, "b": 11.791, "c": 9.202, "beta": 95.61}, "sites": [["Fe", "4e", 0, 0.1115, 0.25], ["P", "8f", 0.0466, 0.3399, 0.4688], ["P", "8f", 0.2422, 0.0435, 0.9975], ["O", "8f", 0.0789, 0.3109, 0.6249], ["O", "8f", 0.0876, 0.2481, 0.3648], ["O", "8f", 0.1296, 0.0054, 0.3785], ["O", "8f", 0.1348, 0.3777, 0.0789], ["O", "8f", 0.1429, 0.4497, 0.4222], ["O", "8f", 0.1727, 0.1095, 0.1138]], "relaxed_in": "r²SCAN+U (U = 2.5 eV on Fe)", "starting_structure": "a calculated one from the Alexandria database"}, "ground_state": {"method": "r²SCAN+U", "program": "our DFT code", "energy_above_hull_meV_per_atom": 104, "magnetic_order": "antiferromagnetic"}, "notes_on_the_results": {"notes": ["The basins leave out 4% of the cell, where the density is under 0.001 electrons per bohr³."]}, "run_times": {"this_property": ["Our DFT code, r²SCAN+U single point with Bader charges (68 atoms, 48 k-points, spin-polarised): 2.6 min on 16 vCPUs (AMD EPYC)."]}}